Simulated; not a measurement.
{"title": "On bare MgO(100), one Mg atom takes 1 Me₂amd", "sort": "removal by an acid", "process": "A model of a step in thermal atomic layer etching. Materials and reagents are varied systematically, so this pair needn't be a known or workable etch.", "surface": "bare MgO(100). The reacting atom is one of the top Mg atoms, chosen for its low coordination. It starts with 5 O as neighbours.", "notation": "Each energy is that of its equation's right side less the left, so it's negative where energy is released. What isn't in square brackets is a gas. Me₂amd is N,N'-dimethylacetamidinate.", "series": [{"series": "On oxides, a metal atom takes 1 Me₂amd", "what_changes": "the surface", "here": "bare MgO(100)"}, {"series": "On the (100) face of a rock-salt oxide, a metal atom takes 1 Me₂amd", "what_changes": "the compound", "here": "MgO"}, {"series": "On bare MgO(100), one Mg atom takes 1 of an anionic ligand", "what_changes": "the ligand", "here": "Me₂amd"}, {"series": "On bare MgO(100), one Mg atom takes one Me₂amd after another", "what_changes": "their number", "here": 1}], "method": {"slab": "The slab was cut from the bulk crystal, with 3 planes, of which the lowest is held. Its back is bare and relaxed. For this record DFT relaxed all but the 32 held atoms of the slab's 96 (Mg₄₈O₄₈), in a periodic cell of 11.87 by 11.87 Å at 90° (1.41 nm²) that is 25 Å high.", "dft": "Plane-wave PAW DFT in our DFT code, with a cutoff of 570 eV (around which the plane waves fade out), the Γ point alone, Gaussian smearing of 0.02 eV and a dipole correction. Each gas is one molecule in a box, at the same cutoff. Structures were converged on r²SCAN+rVV10's own forces, to 0.03 eV/Å unless a doubt says otherwise, by our optimiser, in which a learned potential only chooses the next point. Each energy is then a single point with a search for lower electronic states, magnetic ones included. The values in HSE06-D3(BJ), rev-vdW-DF2, RPBE and ωB97M-V are such single points on r²SCAN+rVV10's structures, and not those methods' own minima or saddles. RPBE has no dispersion term, so can put a state that dispersion binds, as it does a large adsorbed molecule, far too high.", "search": "Each changed surface was searched with the potential PET-MAD-S 1.6, learned from r²SCAN without spin, with D3(BJ) added, in 432 relaxations from random starts, short hot dynamics, ligands placed anew, hops of anions and hops of protons. Only forms in which every ligand is whole and bonded to the reacting atom, and no other metal atom has moved by over 1.6 Å, were counted. Those counts include a deeper search, from new starts and with more moves of anions, for the surface with 1 Me₂amd on its Mg atom and 1 H on its O atoms. Molecules' shapes and spins were searched with the learned potential OrbMol-v2. DFT relaxed the lowest one or few of each, and its own lowest is given. A lower form may exist."}, "known_errors": ["This sort missed our check against whether acetylacetone etches oxide powders continuously, a little or not at all, which tests only an order. Over 9 cases, the energy of an atom's whole removal from one flat face in r²SCAN+rVV10 put 7 of 20 like pairs (35%) in the measured order, where the mark was 75% and chance gives 50%. So these energies alone don't tell which oxides an acid etches. No other acid was tested. Split afterwards, 4 of 6 pairs of one valence were right, but only 3 of the other 14. The likely reason is that these energies lack the entropy of the gas that is used up, and so favour a metal that takes more ligands.", "A search with twice the effort and another seed led DFT to a form of one of the changed surfaces over 0.1 eV lower in 11 of 46 repeated cases (by up to 1.33 eV). Those repeats were made without any deeper search. On halides, slabs with 1.5 to 2.1 times the atoms changed 12 cases' energies by 0.076 eV on average (2.1% of their mean size), and by at most 0.22. VASP, on the same structures and where it found the same total moments, changed 26 cases' energies by 0.035 eV on average (1.3% of their mean size), and by at most 0.18. A finer k-mesh changed 24 cases' energies by 0.007 eV on average (0.2% of their mean size), and by at most 0.08.", "With two or more ligands on the atom, one search alone can miss a far lower form. ", "Molecules and crystals passed our check of the changes between like cases, against measured or tabulated enthalpies, which include the vibrations that these energies lack. r²SCAN+rVV10's mean errors, with their shares of the enthalpies' mean size, were 0.17 eV (5%) for 19 sublimations of halides, 0.10 eV (9%) for 13 gaseous dimers and adducts, 0.31 eV (33%) for 9 gas reactions that each exchange two to four F for Cl (half of it from InF₃ alone) and 0.33 eV (35%) for 4 reactions that form gaseous acetylacetonates. In the first two groups its values mostly lie above the enthalpies. On r²SCAN+rVV10's structures the four shares were 4, 8, 50 and 52% in HSE06-D3(BJ); 11, 10, 39 and 46% in rev-vdW-DF2; 43, 42, 41 and 53% in RPBE; 4, 5, 35 and 24% in ωB97M-V.", "Energies are electronic ones, extrapolated to no smearing, with no zero-point, thermal or entropy terms and no spin–orbit coupling. They hold for this slab and coverage, and the slab's size wasn't varied for this case.", "These are differences between minima. No barrier was calculated, nor any decomposition of the ligands, and each gas is the one written molecule, though some would condense or form larger ones."], "values": [{"quantity": "energy to take up the last ligand from its acid", "definition": "[the starting surface] + H(Me₂amd) → [the surface with 1 Me₂amd on its Mg atom and 1 H on its O atoms]", "eV": {"r²SCAN+rVV10": -0.93, "HSE06-D3(BJ)": -1.1, "rev-vdW-DF2": -0.69, "RPBE": 0.27, "ωB97M-V": -0.87}, "agreement": "The 4 methods with dispersion agree on the sign, and span 0.41 eV, or 44% of r²SCAN+rVV10's value. RPBE, without dispersion, has the opposite sign to r²SCAN+rVV10."}], "notes": ["In the search for the surface with 1 Me₂amd on its Mg atom and 1 H on its O atoms, the learned potential met a form 0.25 eV below its own lowest, in which a proton went back to a ligand or to a metal atom, and which DFT didn't calculate. That form was passed over, so the state may be metastable."], "states": {"about": "All of these are r²SCAN+rVV10's, unless a key names another method. An atom's number is its place in the cell, and a bonded neighbour is any atom within about 1.3 times the sum of the covalent radii. A slab's gap and edges are those of the whole thin slab at its k-points, surface states and underside included, so they aren't the material's own. The dipole is the whole cell's, and is positive where its positive end is on top. Numbers differ from state to state. Positions are those of the reacting atom, its ligands and their bonded neighbours, or of the atoms around a vacancy, with the vacuum along +z.", "each": [{"state": "the starting surface", "formula": "Mg₄₈O₄₈", "bonded_neighbours_Å": {"Mg74": "O58 2.08, O90 2.10, O89 2.10, O85 2.10, O86 2.10"}, "bonds_that_tie_it_to_the_surface_Å": {"Mg74": [2.08, 2.1, 2.1, 2.1, 2.1]}, "bader_charges_e": {"Mg74": 1.74}, "gap_eV": {"r²SCAN+rVV10": 4.09, "HSE06-D3(BJ)": 4.89}, "band_edges_from_the_vacuum_eV": {"r²SCAN+rVV10": {"highest_filled": -5.45, "lowest_empty": -1.36}, "HSE06-D3(BJ)": {"highest_filled": -6.1, "lowest_empty": -1.22}}, "dipole_e_Å": 0.0, "positions_Å": "O58 5.91 2.96 8.12; Mg74 5.91 2.96 10.20; O85 4.43 1.48 10.24; O86 4.43 4.44 10.24; O89 7.40 1.48 10.24; O90 7.40 4.44 10.24"}, {"state": "the surface with 1 Me₂amd on its Mg atom and 1 H on its O atoms", "formula": "Mg₄₈C₄H₁₀N₂O₄₈", "other_starts_relaxed_by_dft_lie_higher_by_eV": [0.0, 0.46], "bonded_neighbours_Å": {"Mg74": "O90 2.05, O89 2.14, O86 2.14, O58 2.25, O85 2.26, N97 2.14", "H112": "O85 1.01, Mg73 2.13"}, "bonds_that_tie_it_to_the_surface_Å": {"Mg74": [2.05, 2.14, 2.14, 2.25, 2.26]}, "ligands'_bonds_to_metal_atoms_Å": ["Me₂amd: N97–Mg74 2.14, N101–Mg73 2.23"], "rise_from_its_starting_place_Å": 0.2, "bader_charges_e": {"Mg74": 1.75, "N97": -1.35, "N101": -1.33, "sum over the ligands": -0.85}, "gap_eV": {"r²SCAN+rVV10": 3.23, "HSE06-D3(BJ)": 3.88}, "band_edges_from_the_vacuum_eV": {"r²SCAN+rVV10": {"highest_filled": -4.48, "lowest_empty": -1.25}, "HSE06-D3(BJ)": {"highest_filled": -4.99, "lowest_empty": -1.11}}, "dipole_e_Å": 0.06, "positions_Å": "O58 5.90 2.95 8.15; Mg73 6.03 -0.07 10.35; Mg74 5.99 3.02 10.40; O85 4.31 1.50 10.32; O86 4.41 4.47 10.23; O89 7.43 1.47 10.19; O90 7.42 4.47 10.22; N97 5.93 2.75 12.52; C98 6.19 3.94 13.29; C99 5.88 1.59 13.14; C100 6.18 1.50 14.62; N101 5.54 0.48 12.46; C102 5.31 -0.74 13.23; H103 5.94 4.82 12.69; H104 7.24 4.06 13.58; H105 5.59 4.01 14.21; H106 5.27 1.64 15.21; H107 6.59 0.53 14.89; H108 6.89 2.27 14.93; H109 6.24 -1.20 13.60; H110 4.83 -1.46 12.57; H111 4.65 -0.59 14.10; H112 4.59 1.22 11.25"}, {"state": "H(Me₂amd)", "formula": "C₄H₁₀N₂", "other_starts_relaxed_by_dft_lie_higher_by_eV": [0.05], "bonded_neighbours_Å": {"H1": "N2 1.00"}, "bader_charges_e": {"H1": 0.39, "N6": -1.24}}]}, "run_times": ["r²SCAN+rVV10 relaxation in our DFT code, with the learned potential PET-MAD choosing the steps, 4 runs (96 to 112 atoms): 31 to 131 s each on 16 vCPUs (AMD EPYC, Intel Xeon).", "r²SCAN+rVV10 single point in our DFT code, with a search for lower electronic states, 4 runs (96 to 112 atoms): 44 to 87 s each on 16 vCPUs (AMD EPYC, Intel Xeon).", "search for low forms with the learned potential PET-MAD and D3(BJ), 4 runs (97 to 112 atoms): 1,584 to 2,140 s each on 16 vCPUs (AMD EPYC).", "search for low forms with the learned potential PET-MAD and D3(BJ) (96 atoms): 1,757 s on 32 vCPUs (AMD EPYC).", "rev-vdW-DF2 single point in our DFT code, with a search for lower electronic states, 2 runs (96 to 112 atoms): 24 to 71 s each on 16 vCPUs (AMD EPYC).", "RPBE single point in our DFT code, with a search for lower electronic states, 2 runs (96 to 112 atoms): 19 to 40 s each on 16 vCPUs (AMD EPYC).", "HSE06-D3(BJ) single point in our DFT code, with a search for lower electronic states (96 atoms): 13 s on one H100.", "ωB97M-V single point in our DFT code, with a search for lower electronic states (96 atoms): 21 s on one H200.", "HSE06-D3(BJ) single point in our DFT code, with a search for lower electronic states (112 atoms): 246 s on 16 vCPUs (Intel Xeon).", "ωB97M-V single point in our DFT code, with a search for lower electronic states (112 atoms): 3,224 s on 16 vCPUs (Intel Xeon).", "search for a molecule's low forms with the learned potential OrbMol-v2 (16 atoms): 80 s on 8 vCPUs (AMD EPYC).", "r²SCAN+rVV10 relaxation of a molecule in our DFT code, with the learned potential OrbMol-v2 choosing the steps, 2 runs (16 atoms): 28 to 30 s each on 16 vCPUs (AMD EPYC).", "r²SCAN+rVV10 single point of a molecule in our DFT code, with a search for lower electronic states, 2 runs (16 atoms): 45 to 47 s each on 8 vCPUs (AMD EPYC).", "rev-vdW-DF2 single point of a molecule in our DFT code, with a search for lower electronic states (16 atoms): 47 s on 8 vCPUs (AMD EPYC).", "RPBE single point of a molecule in our DFT code, with a search for lower electronic states (16 atoms): 29 s on 8 vCPUs (AMD EPYC).", "HSE06-D3(BJ) single point of a molecule in our DFT code, with a search for lower electronic states (16 atoms): 27 s on 16 vCPUs (AMD EPYC).", "ωB97M-V single point of a molecule in our DFT code, with a search for lower electronic states (16 atoms): 129 s on 16 vCPUs (AMD EPYC)."]}